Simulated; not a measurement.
{"formula": "Ca2ZrSnO6", "space_group": "R3", "property": "relaxed structure and formation energy", "method": {"name": "r²SCAN", "program": "dft", "known_error": "On oxides and halides in our tests, it missed measured formation enthalpies by 0.07 eV per atom and volumes by 1% on average. Its competing phases and elements may have used any of our builds. Put on one zero, their energies agreed within 0.13 meV per atom in nine of ten, but about one magnetic run in fifty ended in another state."}, "notes": ["A learned potential took the relaxation's first steps, and DFT finished it. No distortion of lower symmetry was looked for, except any that an order of spins or orbitals brings, so the crystal may be unstable against one.", "The values with spin–orbit coupling rest on a further run, with no atom moved. All the others leave it out.", "The hull is built from a list of measured and predicted phases of these elements, in the same method. Most of those were relaxed by a learned potential and then loosely by DFT, which in a few left the potential's cell as it was.", "In our tests the cohesive energies of 22 transition metals missed by 0.4 eV per atom on average, and a compound carries its elements' errors in proportion.", "A label such as Ca1 counts that element's sites, in the structure's order.", "The gap in r²SCAN is typically 20 to 30% too narrow, by our tests."], "structure": {"cell": {"a": 5.631, "c": 14.148}, "sites": [["Ca", "3a", 0, 0, 0], ["Ca", "3a", 0, 0, 0.4991], ["Zr", "3a", 0, 0, 0.2274], ["Sn", "3a", 0, 0, 0.7259], ["O", "9b", 0.0771, 0.344, 0.799], ["O", "9b", 0.0805, 0.732, 0.3002]], "relaxed_in": "r²SCAN", "before_relaxation": {"source": "a calculated one from the Alexandria database", "space_group": "R3", "cell": {"a": 5.685, "c": 14.391}, "sites": [["Ca", "3a", 0, 0, 0], ["Ca", "3a", 0, 0, 0.4987], ["Zr", "3a", 0, 0, 0.2253], ["Sn", "3a", 0, 0, 0.7236], ["O", "9b", 0.075, 0.3456, 0.7957], ["O", "9b", 0.0781, 0.729, 0.2969]]}}, "values": {"formation_energy_eV_per_atom": -3.033, "energy_above_hull_meV_per_atom": 21, "cohesive_energy_eV_per_atom": 6.05, "band_gap_eV": 4.91, "gap_is_direct": false, "least_direct_gap_eV": 4.92, "density_g_per_cm3": 4.95, "volume_Å3_per_atom": 12.95, "magnetic_order": "none", "formation_energy_with_spin_orbit_eV_per_atom": -3.031, "band_gap_with_spin_orbit_eV": 4.91, "least_direct_gap_with_spin_orbit_eV": 4.93, "dimensions_of_bonding": 3, "is_polar": true, "nearest_neighbours_Å": {"Sn–O": 2.04, "Zr–O": 2.06, "Ca–O": 2.33}, "neighbours": {"Ca1": "6 O (3 at 2.34 and 3 at 2.50 Å)", "Ca2": "6 O (3 at 2.33 and 3 at 2.51 Å)", "Zr": "6 O (3 at 2.06 and 3 at 2.14 Å) [ZrO₆ octahedron, angles 85 to 97°]", "Sn": "6 O (3 at 2.04 and 3 at 2.10 Å) [SnO₆ octahedron, angles 85 to 97°]", "O1": "1 Sn at 2.04 Å, 1 Zr at 2.14 Å and 2 Ca at 2.33 and 2.50 Å", "O2": "1 Zr at 2.06 Å, 1 Sn at 2.10 Å and 2 Ca at 2.34 and 2.51 Å"}, "shortest_distances_of_other_pairs_Å": {"Ca–Sn": 3.21, "Ca–Zr": 3.22}, "lowest_mixture_of_other_formulas": [{"formula": "CaSnO3", "space_group": "Pnma", "share_of_atoms": 0.5, "formation_energy_eV_per_atom": -2.5, "structure_is_from": "the Materials Project"}, {"formula": "CaZrO3", "space_group": "Pnma", "share_of_atoms": 0.5, "formation_energy_eV_per_atom": -3.595, "structure_is_from": "the Materials Project"}], "energy_above_that_mixture_meV_per_atom": 14}, "notes_on_the_results": {"notes": ["Through its 6 O, Ca1 shares a face with 1 Zr, edges with 3 Sn, and corners with 6 Ca (Ca–O–Ca 112°) and 3 Zr. Through its 6 O, Ca2 shares a face with 1 Sn, edges with 3 Zr, and corners with 6 Ca (Ca–O–Ca 112°) and 3 Sn. Through its 6 O, Zr shares a face with 1 Ca, edges with 3 Ca, and corners with 3 Ca and 6 Sn. Through its 6 O, Sn shares a face with 1 Ca, edges with 3 Ca, and corners with 3 Ca and 6 Zr.", "The formation energy is relative to fcc Ca, ω-Zr (lower in r²SCAN than its usual form), grey Sn and O₂ molecules.", "The crystal lies 21 meV per atom above another structure of this formula, one from our own calculations in space group P2_1/c. That structure has a formation energy of −3.054 eV per atom and 12.7 Å³ per atom, and is listed with 20 atoms in its primitive cell. On its own mesh of k-points, that structure's gap is 4.8 eV in r²SCAN.", "No moments survive from a start with parallel spins.", "The band gap is indirect, from a point near k = (0.36, −0.31, 0.67) to the zone-boundary point k = (0, 0.5, 1). At their nearest, the two edges' k-points lie 0.27 Å⁻¹ apart. The least direct gap lies at the zone-boundary point k = (0, 0.5, 1). Here k is in the reciprocal axes of the conventional cell."]}, "run_times": {"relaxation_and_ground_state": ["The learned potential PET-MAD, first guess at the structure, which DFT may not use (10 atoms): 11 s on 4 vCPUs (AMD EPYC).", "r²SCAN single point, 3 runs (10 atoms): from 7 s (4×4×4 k-mesh) to 15 s (7×7×7 k-mesh) on 4 vCPUs (AMD EPYC), summing to 32 s.", "r²SCAN relaxation (10 atoms, 4×4×4 k-mesh, 6 steps): 11 s on 4 vCPUs (AMD EPYC).", "r²SCAN single point with band energies, 2 runs (10 atoms, 4×4×4 k-mesh): 15 s (bands at 56 k-points) and 17 s (bands at 89 k-points) on 4 vCPUs (AMD EPYC).", "r²SCAN+SOC single point with band energies (10 atoms, 4×4×4 k-mesh, bands at 8 k-points): 15 s on 4 vCPUs (AMD EPYC).", "Together these used 6.7 vCPU-minutes."]}}